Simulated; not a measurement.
{"formula": "ZnP4O11", "space_group": "P-1", "property": "Bader charges", "method": {"name": "r²SCAN, with Bader's analysis of the density", "program": "our DFT code", "known_error": "In our tests on over 100 crystals, our DFT code's and VASP's mean charges of an element differed by 0.01 e in the median, and by about 0.3 e at most, in perchlorates, where our DFT code's match a calculation with all the electrons."}, "notes": ["Sites are numbered by element in the order of the structure's list, and are given only where an element's atoms differ by 0.05 e or more.", "A Bader charge is not an oxidation state: in a salt it's usually smaller, and in an alloy it also counts how the atoms share the space.", "Our own script averages the atoms' charges, and gives any maximum of the density on a bond between two like atoms of a non-metal or metalloid to those atoms.", "The remaining notes are on the crystal's structure and ground state.", "The gap in r²SCAN is typically 20 to 30% too narrow, by our tests."], "values": {"mean_charges_e": {"Zn": 1.52, "P": 3.88, "O": -1.55}, "charges_of_unlike_sites_e": {"O1": -1.51, "O2": -1.5, "O3": -1.59, "O4": -1.51, "O5": -1.59, "O6": -1.61, "O7": -1.61, "O8": -1.51, "O9": -1.51, "O10": -1.51, "O11": -1.5, "O12": -1.6, "O13": -1.61, "O14": -1.51, "O15": -1.52, "O16": -1.59, "O17": -1.51, "O18": -1.51, "O19": -1.6, "O20": -1.61, "O21": -1.6, "O22": -1.5}, "mean_basin_volumes_Å3": {"Zn": 8.7, "P": 2.9, "O": 16.1}}, "structure": {"cell": {"a": 9.141, "b": 9.206, "c": 10.617, "alpha": 109.11, "beta": 108.18, "gamma": 90.89}, "sites": [["Zn", "2i", 0.2275, 0.2717, 0.0026], ["Zn", "2i", 0.2551, 0.7827, 0.5209], ["P", "2i", 0.091, 0.4504, 0.2538], ["P", "2i", 0.0957, 0.2282, 0.4102], ["P", "2i", 0.0945, 0.9025, 0.2581], ["P", "2i", 0.2387, 0.5752, 0.8864], ["P", "2i", 0.2626, 0.915, 0.0561], ["P", "2i", 0.4136, 0.1104, 0.7871], ["P", "2i", 0.4332, 0.2482, 0.5728], ["P", "2i", 0.4436, 0.5887, 0.7251], ["O", "2i", 0.032, 0.7577, 0.5341], ["O", "2i", 0.0579, 0.1942, 0.8096], ["O", "2i", 0.0779, 0.0841, 0.2746], ["O", "2i", 0.0801, 0.3387, 0.1131], ["O", "2i", 0.0873, 0.5252, 0.7523], ["O", "2i", 0.1397, 0.3671, 0.371], ["O", "2i", 0.1842, 0.8582, 0.1446], ["O", "2i", 0.1901, 0.6011, 0.322], ["O", "2i", 0.1937, 0.033, 1.0011], ["O", "2i", 0.2028, 0.9101, 0.3968], ["O", "2i", 0.2424, 0.5133, 0.9975], ["O", "2i", 0.25, 0.2272, 0.531], ["O", "2i", 0.2614, 0.7594, 0.9334], ["O", "2i", 0.2904, 0.9825, 0.6898], ["O", "2i", 0.3176, 0.643, 0.6324], ["O", "2i", 0.3703, 0.5262, 0.8222], ["O", "2i", 0.3899, 0.2361, 0.9053], ["O", "2i", 0.4059, 0.3147, 0.1881], ["O", "2i", 0.437, 0.9678, 0.1491], ["O", "2i", 0.4816, 0.4268, 0.6314], ["O", "2i", 0.4866, 0.1936, 0.7021], ["O", "2i", 0.4963, 0.1735, 0.4602]], "relaxed_in": "r²SCAN", "starting_structure": "a calculated one from the Materials Project"}, "ground_state": {"method": "r²SCAN", "program": "our DFT code", "energy_above_hull_meV_per_atom": 0, "magnetic_order": "none"}, "run_times": {"this_property": ["Our DFT code, r²SCAN single point with Bader charges (64 atoms, 48 k-points): 88 s on 16 vCPUs (AMD EPYC)."]}}